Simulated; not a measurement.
{"formula": "Sc4SeS5", "space_group": "C2/m", "property": "point defect", "of": {"defect": "Se vacancy"}, "method": {"name": "HSE06 supercell at one k-point, with the atoms held where r²SCAN left them after a search in PBEsol, and corrected for its size", "program": "VASP 6.6.1, with our DFT code for the band gap and the permittivities, and pydefect 0.10.1 for the correction", "known_error": "Seven anion vacancies' levels were 0.5 eV from measured ones on average."}, "notes": ["Charges from +2 to 0 were calculated, in a supercell of 50 atoms whose images lie 9.8 Å apart. There, at one mean-value k-point, away from Γ, VASP relaxed five defect structures with PBEsol, and then, with r²SCAN, the best at each charge that the defect held. A relaxation stops, often at its first step in the second functional, once it is predicted to gain under 4 meV more in the first or 8 meV in the second, and that gain is counted. One that runs out of steps may have up to 50 meV left. The size correction (after Kumagai and Oba) uses a static permittivity of 14 to 21 by axis, from our DFT code's perturbation theory with r²SCAN. That functional gives this crystal a direct gap of only 0.44 eV, so the permittivity is a rough one, from a coarse k-mesh that avoids the points of high symmetry.", "A shallow level's depth isn't the hybrid's own, since the model takes its mass and permittivity from the study in r²SCAN."], "caution": "Some of these results are doubtful; see the notes after them.", "structure": {"cell": {"a": 16.132, "b": 3.732, "c": 7.65, "beta": 105.49}, "sites": [["Sc", "4i", 0.1809, 0, 0.1175], ["Sc", "4i", 0.495, 0, 0.7297], ["Se", "2a", 0, 0, 0], ["S", "2c", 0, 0, 0.5], ["S", "4i", 0.3386, 0, 0.1343], ["S", "4i", 0.3379, 0, 0.674]], "relaxed_in": "r²SCAN", "starting_structure": "a calculated one from the Alexandria database"}, "values": {"host_band_gap_eV": 0.99, "stable_charges": [2, 1, 0], "further_charges_may_be_stable": true, "transition_levels": [{"charges": "+2/+1", "above_valence_band_eV": 0.92, "below_conduction_band_eV": 0.07, "kind": "shallow donor"}, {"charges": "+1/0", "above_valence_band_eV": 0.97, "below_conduction_band_eV": 0.02, "kind": "shallow donor"}]}, "ground_state": {"method": "r²SCAN", "program": "our DFT code", "energy_above_hull_meV_per_atom": 95, "magnetic_order": "none"}, "notes_on_the_results": {"notes": ["VASP then ran HSE06 on two of the defect's structures and on the perfect cell, with the atoms held. Those are the states that were stable in r²SCAN or might become so, and the hybrid hasn't tested any other charge. The valence-band top is the perfect cell's highest level, moved by r²SCAN's step from its k-point to the true top, and the gap of 1.0 eV is HSE06's by our DFT code.", "As the Fermi level rises through the gap, the defect's charge goes from +2 to +1, then 0. (+2/+1) is shallow: no deeper state of its electron was found, and a hydrogen-like model with a calculated band mass of 0.44 free-electron masses binds it by roughly 0.071 eV. (+1/0) is shallow: no deeper state of its electron was found, and a hydrogen-like model with a calculated band mass of 0.44 free-electron masses binds it by roughly 0.018 eV. No negative state was found to be stable in the gap.", "Counting from the valence-band top, the study from r²SCAN's energies, in the same gap, has (+2/+1) shallow, about 0.071 eV from the conduction-band bottom by a hydrogen-like model; (+1/0) shallow, about 0.018 eV from the conduction-band bottom by a hydrogen-like model.", "At a charge of +2, its 6 nearest Sc (at first 2.77 to 2.82 Å away) move about 0.2 Å outwards.", "No run was made at a negative charge, since the search stops where PBEsol shows no level of the defect's own for more electrons, so such a state isn't ruled out.", "The study in r²SCAN has these doubts, which the hybrid hasn't tested. With the Fermi level at the valence-band top, S on Se's site and a distant vacancy of S together cost 2.1 eV less, so there this vacancy may turn into such a pair.", "The remaining notes are on the crystal's structure and ground state.", "In r²SCAN, a gap as narrow as this crystal's is often half the real one, or less."]}, "run_times": {"this_property": ["Our DFT code, r²SCAN single point (10 atoms, 36 k-points): 7 s on 4 vCPUs (AMD EPYC).", "Our DFT code, HSE06 single point with band energies (10 atoms, 80 k-points, bands at 2 k-points): 2.3 min on 16 vCPUs (AMD EPYC).", "Our DFT code, r²SCAN single point with band energies (10 atoms, 96 k-points, bands at 4 k-points): 12 s on 4 vCPUs (AMD EPYC).", "Our DFT code, r²SCAN DFPT permittivity and Born charges with their ground state (10 atoms, 36 k-points): 82 s on 16 vCPUs (AMD EPYC).", "Our DFT code, r²SCAN DFPT Γ-point phonons with their ground state (10 atoms, 36 k-points): 5.0 min on 16 vCPUs (AMD EPYC).", "pydefect, finite-size charge corrections, 7 runs: 2 to 4 s each on 4 vCPUs, summing to 18 s.", "Its runs, timed or not, include those on the perfect crystal, and the semilocal search for the defect's structures."]}}